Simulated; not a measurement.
{"formula": "YZrP2", "space_group": "R-3m", "property": "optical response and colour of a metal", "method": {"name": "r²SCAN", "program": "dft", "known_error": "In our tests on 21 metals, its reflectance near 633 nm missed the measured one by 4 percentage points in the median, but by 19 to 28 in copper, TiN and AuAl₂, and in an earlier test by 38 in VN."}, "notes": ["The spectrum is that of independent particles, without local fields or spin–orbit coupling. The free electrons' damping isn't calculated, but taken as 0.1 eV. The transitions between bands are smeared by 0.1 eV, and their lifetimes, which would smooth peaks and dips, are left out.", "A reflectance is a flat surface's at normal incidence, and the colour is that of its mirror reflection in daylight. They and ε are means over polarisations. The film is free-standing and has that mean ε, and the sunlight is AM1.5G. The sphere is far smaller than the wavelength, and a value for a range is a mean over photon energy. The dip is the lowest clear local minimum from 390 to 750 nm, and its place is only rough.", "The lowest plasmon is taken as the first energy at which ε₁ rises through zero with an ε₂ under 2, or under 5 if that zero is sharp. The strongest peak of energy loss can lie far higher. Over 8 eV ε₁ often grazes zero, so the plasmon can be many eV wide, and another zero could have counted. Its energy hasn't been tested against measurement."], "structure": {"cell": {"a": 3.851, "c": 19.088}, "sites": [["Y", "3a", 0, 0, 0], ["Zr", "3b", 0, 0, 0.5], ["P", "6c", 0, 0, 0.2449]], "relaxed_in": "r²SCAN", "starting_structure": "a calculated one from the Alexandria database"}, "values": {"unscreened_plasma_energy_of_free_electrons_eV": 5.0, "least_unscreened_plasma_energy_over_polarisations_eV": 4.84, "polarisation_of_plasmon_and_onset": "none, as they are those of the mean ε", "lowest_plasmon_eV": 17.54, "interband_onset_eV": null, "reflectance_percent": {"450 nm": 39, "550 nm": 33, "633 nm": 31, "650 nm": 30}, "permittivity_at_633_nm": {"ε1": 5.8, "ε2": 7.3}, "dip_in_reflectance": {"wavelength_nm": 730, "reflectance_percent": 29}, "interband_ε2": {"0.5 eV": 10, "0.75 eV": 6.7, "1 eV": 6.6, "1.25 eV": 5.4, "1.5 eV": 5.6, "2 eV": 7.2, "3 eV": 10, "5 eV": 10}, "colour_CIELAB": {"L*": 65, "a*": -1, "b*": -6, "C*": 6}, "sunlight_absorbed_by_an_opaque_piece_percent": 54, "daylight_through_a_10_nm_film_percent": 44, "width_of_hyperbolic_range_eV": 0.0, "absorption_of_a_small_sphere_in_water_um2_per_um3": {"400 to 700 nm": 13, "700 to 1350 nm": 14}, "mean_interband_ε2_from_800_to_2500_nm": 6.4}, "ground_state": {"method": "r²SCAN", "program": "dft", "energy_above_hull_meV_per_atom": 17, "magnetic_order": "none"}, "notes_on_the_results": {"notes": ["The free electrons' plasma energy is 5.00 eV (5.1 across c and 4.8 along c). The mean ε₁ first rises through zero at 1.44 eV, but with an ε₂ of 6.3 that is too damped to count as a plasmon. The lowest zero that is sharp, or has little loss, is the plasmon at 17.54 eV.", "Up to 8 eV, the mean ε₂ of the transitions between bands has a local peak of 11 at 2.7 eV. It is already over 1 at 0.3 eV, the lowest energy that is looked at, so no onset is given. A clear window, in which it stays under 1 just above the plasmon, is looked for only where the plasmon lies under 5 eV.", "Between 0.5 and 5 eV, a small sphere of it in water absorbs with its most prominent peak at 1.33 eV, where its cross-section for each volume is 22 μm² per μm³ and ε is −3.0 + 5.9i for the polarisation that absorbs most. By 5 eV that cross-section has risen further, to 41. The sphere's plasmon needs ε₁ near −3.5 and a small ε₂.", "From 5.89 eV to 6.05 eV, ε₁ is negative for one polarisation and positive for another, and that is the widest of several such stretches. But to count as hyperbolic it has to be larger in size than ε₂ in both, and no such range is 0.05 eV wide. Within that stretch it comes nearest at 5.96 eV, where ε is −0.39 + 9.4i across c and 0.37 + 8.5i along c."]}, "run_times": {"this_property": ["r²SCAN single point with independent-particle optics (4 atoms, 864 k-points, 53 bands, k·p interpolation between the k-points): 34 s on 4 vCPUs (AMD EPYC)."]}}